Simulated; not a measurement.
{"material": "amorphous Ca₀.₉Hf₀.₁O₁.₁ on 4H-SiC", "family": "amorphous insulators on GaN and silicon carbide", "design": {"channel": "4H-SiC", "host": "Ca", "guest": "Hf", "share": 0.1, "nitrogen": 0}, "what": "one periodic stack of amorphous Ca₀.₉Hf₀.₁O₁.₁ and 4H-SiC(0001), with two interfaces", "formula": "Ca44Hf5C120H24O66Si120", "method": "Quenched from the melt with the learned potential PET-MAD, and partly relaxed in r²SCAN with the channel's inner planes held. The barriers use this stack's line-up, HSE06 edges for the channel, and dielectric-dependent PBE0 edges for the vibrating glass. The channel is two mirrored halves, whose backs are capped with hydrogen and face each other across a gap.", "check_against_measurements": {"summary": "Barriers for holes were compared with 18 photoemission values from three groups, mostly of simple oxides on GaN. A change of insulator within one group's values was 0.63 eV off, against 1.03 eV for predicting no change, but among the metal oxides alone it was hardly better than predicting no change. Barriers for electrons failed the same check (1.6 eV off, no better than no change), and oxynitrides, the interface's own dipole and the other properties are unchecked.", "properties": {"barrier for holes": {"bar": "missed, with an error in a change of 0.63 eV, where 0.5 was allowed and predicting no change gives 1.03", "least_change_taken_as_resolved": "0.65 eV"}}, "failed": {"barrier for electrons": "an error in a change of 1.63 eV, against a bar of 0.50 and 1.60 for predicting no change"}}, "known_limit": "Against 12 measured cases on GaN and SiC, ten of this method's conduction edges were within about 0.8 eV, as often high as low. MgO's was about 3 eV too low, and that of an oxide of Al and Ti 1.5 eV too high. So a change in the barrier for electrons between insulators was no better than predicting none.", "caveats": ["By our own rule, a cell is partly crystallised if its cations' strongest Bragg peak is over half a perfect crystal's. Glassy ones have 0.15 to 0.4 of it, and some lie between.", "The hybrid's gaps of these glasses can miss those of real films by about 2 eV either way. Silica's is 9.9 eV against a measured 8.9 (Afanas'ev and Stesmans, 2000), and MgO's barriers on GaN are 2.3 eV for holes and 0.1 for electrons, against a measured 1.2 and 2.8 (Supardan and colleagues, 2019)."], "quench_ps": 13.8, "partly_crystallised": false, "strongest_bragg_peak_of_the_cations": 0.26, "barriers_ev": {"electrons": -0.527, "holes": 2.306}, "r2scan_gap_at_one_k_point_ev": 0.937, "largest_force_left_ev_angstrom": 0.143, "structure_from_learned_potential": {"lattice_angstrom": [[9.228, 5.328, 0.0], [-9.228, 5.328, 0.0], [0.0, 0.0, 51.192]], "sites_fractional": [["Si", 0.9944, 0.4937, 0.5375], ["Si", 0.1671, 0.8304, 0.5368], ["Si", 0.0038, 0.0019, 0.5362], ["Si", 0.1728, 0.3398, 0.5361], ["Si", 0.3327, 0.6687, 0.5372], ["Si", 0.3352, 0.1707, 0.5373], ["Si", 0.5035, 0.5022, 0.5356], ["Si", 0.6682, 0.8336, 0.5359], ["Si", 0.5001, 0.0023, 0.5292], ["Si", 0.6651, 0.3321, 0.5363], ["Si", 0.8353, 0.6682, 0.5366], ["Si", 0.8362, 0.1637, 0.5365], ["C", 0.1644, 0.6631, 0.5241], ["C", 0.3317, 0.0004, 0.5232], ["C", 0.1689, 0.1697, 0.5235], ["C", 0.3374, 0.5057, 0.5233], ["C", 0.5, 0.8336, 0.5232], ["C", 0.5007, 0.3336, 0.5232], ["C", 0.6694, 0.6691, 0.523], ["C", 0.8347, 0.9987, 0.5232], ["C", 0.6703, 0.1678, 0.523], ["C", 0.8322, 0.4993, 0.5237], ["C", 0.0029, 0.8343, 0.5237], ["C", 0.0004, 0.3318, 0.5237], ["Si", 0.1655, 0.6651, 0.487], ["Si", 0.3321, 0.0001, 0.4859], ["Si", 0.1671, 0.1675, 0.4868], ["Si", 0.3336, 0.501, 0.4866], ["Si", 0.4997, 0.8324, 0.4858], ["Si", 0.4999, 0.3336, 0.4866], ["Si", 0.6676, 0.6671, 0.4865], ["Si", 0.8342, 0.9999, 0.4865], ["Si", 0.6681, 0.1676, 0.4858], ["Si", 0.8332, 0.5003, 0.4869], ["Si", 0.0003, 0.8332, 0.4868], ["Si", 0.0002, 0.3331, 0.4868], ["C", 0.1667, 0.5, 0.4739], ["C", 0.3333, 0.8333, 0.4739], ["C", 0.1667, 1.0, 0.4739], ["C", 0.3333, 0.3333, 0.4739], ["C", 0.5, 0.6667, 0.4739], ["C", 0.5, 0.1667, 0.4739], ["C", 0.6667, 0.5, 0.4739], ["C", 0.8333, 0.8333, 0.4739], ["C", 0.6667, 1.0, 0.4739], ["C", 0.8333, 0.3333, 0.4739], ["C", 0.0, 0.6667, 0.4739], ["C", 0.0, 0.1667, 0.4739], ["Si", 0.1667, 0.5, 0.437], ["Si", 0.3333, 0.8333, 0.437], ["Si", 0.1667, 1.0, 0.437], ["Si", 0.3333, 0.3333, 0.437], ["Si", 0.5, 0.6667, 0.437], ["Si", 0.5, 0.1667, 0.437], ["Si", 0.6667, 0.5, 0.437], ["Si", 0.8333, 0.8333, 0.437], ["Si", 0.6667, 1.0, 0.437], ["Si", 0.8333, 0.3333, 0.437], ["Si", 0.0, 0.6667, 0.437], ["Si", 0.0, 0.1667, 0.437], ["C", 0.1667, 0.6667, 0.4246], ["C", 0.3333, 0.0, 0.4246], ["C", 0.1667, 0.1667, 0.4246], ["C", 0.3333, 0.5, 0.4246], ["C", 0.5, 0.8333, 0.4246], ["C", 0.5, 0.3333, 0.4246], ["C", 0.6667, 0.6667, 0.4246], ["C", 0.8333, 0.0, 0.4246], ["C", 0.6667, 0.1667, 0.4246], ["C", 0.8333, 0.5, 0.4246], ["C", 0.0, 0.8333, 0.4246], ["C", 0.0, 0.3333, 0.4246], ["Si", 0.1667, 0.6667, 0.3878], ["Si", 0.3333, 0.0, 0.3878], ["Si", 0.1667, 0.1667, 0.3878], ["Si", 0.3333, 0.5, 0.3878], ["Si", 0.5, 0.8333, 0.3878], ["Si", 0.5, 0.3333, 0.3878], ["Si", 0.6667, 0.6667, 0.3878], ["Si", 0.8333, 0.0, 0.3878], ["Si", 0.6667, 0.1667, 0.3878], ["Si", 0.8333, 0.5, 0.3878], ["Si", 0.0, 0.8333, 0.3878], ["Si", 0.0, 0.3333, 0.3878], ["C", 1.0, 0.5, 0.3756], ["C", 0.1667, 0.8333, 0.3756], ["C", 0.0, 0.0, 0.3756], ["C", 0.1667, 0.3333, 0.3756], ["C", 0.3333, 0.6667, 0.3756], ["C", 0.3333, 0.1667, 0.3756], ["C", 0.5, 0.5, 0.3756], ["C", 0.6667, 0.8333, 0.3756], ["C", 0.5, 1.0, 0.3756], ["C", 0.6667, 0.3333, 0.3756], ["C", 0.8333, 0.6667, 0.3756], ["C", 0.8333, 0.1667, 0.3756], ["Si", 1.0, 0.5, 0.3386], ["Si", 0.1667, 0.8333, 0.3386], ["Si", 0.0, 0.0, 0.3386], ["Si", 0.1667, 0.3333, 0.3386], ["Si", 0.3333, 0.6667, 0.3386], ["Si", 0.3333, 0.1667, 0.3386], ["Si", 0.5, 0.5, 0.3386], ["Si", 0.6667, 0.8333, 0.3386], ["Si", 0.5, 1.0, 0.3386], ["Si", 0.6667, 0.3333, 0.3386], ["Si", 0.8333, 0.6667, 0.3386], ["Si", 0.8333, 0.1667, 0.3386], ["C", 0.1667, 0.6667, 0.3263], ["C", 0.3333, 0.0, 0.3263], ["C", 0.1667, 0.1667, 0.3263], ["C", 0.3333, 0.5, 0.3263], ["C", 0.5, 0.8333, 0.3263], ["C", 0.5, 0.3333, 0.3263], ["C", 0.6667, 0.6667, 0.3263], ["C", 0.8333, 0.0, 0.3263], ["C", 0.6667, 0.1667, 0.3263], ["C", 0.8333, 0.5, 0.3263], ["C", 0.0, 0.8333, 0.3263], ["C", 0.0, 0.3333, 0.3263], ["H", 0.1667, 0.6667, 0.3054], ["H", 0.3333, 0.0, 0.3054], ["H", 0.1667, 0.1667, 0.3054], ["H", 0.3333, 0.5, 0.3054], ["H", 0.5, 0.8333, 0.3054], ["H", 0.5, 0.3333, 0.3054], ["H", 0.6667, 0.6667, 0.3054], ["H", 0.8333, 0.0, 0.3054], ["H", 0.6667, 0.1667, 0.3054], ["H", 0.8333, 0.5, 0.3054], ["H", 0.0, 0.8333, 0.3054], ["H", 0.0, 0.3333, 0.3054], ["Si", 0.0021, 0.5017, 0.9999], ["Si", 0.1691, 0.8338, 0.9988], ["Si", 0.9992, 0.9971, 0.9985], ["Si", 0.1652, 0.3325, 0.0078], ["Si", 0.3291, 0.6638, 0.9993], ["Si", 0.3346, 0.1759, 0.9987], ["Si", 0.5027, 0.5025, 0.9992], ["Si", 0.6686, 0.832, 0.9996], ["Si", 0.502, 0.9984, 0.9982], ["Si", 0.6662, 0.3332, 0.9988], ["Si", 0.8357, 0.6686, 0.0001], ["Si", 0.8336, 0.1639, 0.9981], ["C", 0.1669, 0.6676, 0.0125], ["C", 0.3356, 0.0048, 0.0106], ["C", 0.165, 0.1651, 0.0125], ["C", 0.3338, 0.4996, 0.0124], ["C", 0.4985, 0.8306, 0.0116], ["C", 0.5015, 0.3361, 0.012], ["C", 0.667, 0.6662, 0.0126], ["C", 0.8349, 0.0003, 0.0118], ["C", 0.668, 0.1661, 0.0111], ["C", 0.8339, 0.4991, 0.012], ["C", 0.0035, 0.835, 0.0122], ["C", 0.9979, 0.3322, 0.0125], ["Si", 0.1667, 0.6677, 0.049], ["Si", 0.3342, 0.0011, 0.0482], ["Si", 0.1662, 0.1651, 0.0498], ["Si", 0.3345, 0.501, 0.0498], ["Si", 0.4997, 0.8333, 0.0486], ["Si", 0.501, 0.3338, 0.0488], ["Si", 0.6669, 0.6665, 0.049], ["Si", 0.8332, 0.9997, 0.0486], ["Si", 0.6665, 0.1661, 0.0484], ["Si", 0.8332, 0.5, 0.0488], ["Si", 0.0005, 0.8335, 0.0488], ["Si", 0.9984, 0.3328, 0.0499], ["C", 0.1667, 0.5, 0.0614], ["C", 0.3333, 0.8333, 0.0614], ["C", 0.1667, 1.0, 0.0614], ["C", 0.3333, 0.3333, 0.0614], ["C", 0.5, 0.6667, 0.0614], ["C", 0.5, 0.1667, 0.0614], ["C", 0.6667, 0.5, 0.0614], ["C", 0.8333, 0.8333, 0.0614], ["C", 0.6667, 1.0, 0.0614], ["C", 0.8333, 0.3333, 0.0614], ["C", 0.0, 0.6667, 0.0614], ["C", 0.0, 0.1667, 0.0614], ["Si", 0.1667, 0.5, 0.0984], ["Si", 0.3333, 0.8333, 0.0984], ["Si", 0.1667, 1.0, 0.0984], ["Si", 0.3333, 0.3333, 0.0984], ["Si", 0.5, 0.6667, 0.0984], ["Si", 0.5, 0.1667, 0.0984], ["Si", 0.6667, 0.5, 0.0984], ["Si", 0.8333, 0.8333, 0.0984], ["Si", 0.6667, 1.0, 0.0984], ["Si", 0.8333, 0.3333, 0.0984], ["Si", 0.0, 0.6667, 0.0984], ["Si", 0.0, 0.1667, 0.0984], ["C", 0.1667, 0.6667, 0.1107], ["C", 0.3333, 0.0, 0.1107], ["C", 0.1667, 0.1667, 0.1107], ["C", 0.3333, 0.5, 0.1107], ["C", 0.5, 0.8333, 0.1107], ["C", 0.5, 0.3333, 0.1107], ["C", 0.6667, 0.6667, 0.1107], ["C", 0.8333, 0.0, 0.1107], ["C", 0.6667, 0.1667, 0.1107], ["C", 0.8333, 0.5, 0.1107], ["C", 0.0, 0.8333, 0.1107], ["C", 0.0, 0.3333, 0.1107], ["Si", 0.1667, 0.6667, 0.1476], ["Si", 0.3333, 0.0, 0.1476], ["Si", 0.1667, 0.1667, 0.1476], ["Si", 0.3333, 0.5, 0.1476], ["Si", 0.5, 0.8333, 0.1476], ["Si", 0.5, 0.3333, 0.1476], ["Si", 0.6667, 0.6667, 0.1476], ["Si", 0.8333, 0.0, 0.1476], ["Si", 0.6667, 0.1667, 0.1476], ["Si", 0.8333, 0.5, 0.1476], ["Si", 0.0, 0.8333, 0.1476], ["Si", 0.0, 0.3333, 0.1476], ["C", 1.0, 0.5, 0.1597], ["C", 0.1667, 0.8333, 0.1597], ["C", 0.0, 0.0, 0.1597], ["C", 0.1667, 0.3333, 0.1597], ["C", 0.3333, 0.6667, 0.1597], ["C", 0.3333, 0.1667, 0.1597], ["C", 0.5, 0.5, 0.1597], ["C", 0.6667, 0.8333, 0.1597], ["C", 0.5, 1.0, 0.1597], ["C", 0.6667, 0.3333, 0.1597], ["C", 0.8333, 0.6667, 0.1597], ["C", 0.8333, 0.1667, 0.1597], ["Si", 1.0, 0.5, 0.1967], ["Si", 0.1667, 0.8333, 0.1967], ["Si", 0.0, 0.0, 0.1967], ["Si", 0.1667, 0.3333, 0.1967], ["Si", 0.3333, 0.6667, 0.1967], ["Si", 0.3333, 0.1667, 0.1967], ["Si", 0.5, 0.5, 0.1967], ["Si", 0.6667, 0.8333, 0.1967], ["Si", 0.5, 1.0, 0.1967], ["Si", 0.6667, 0.3333, 0.1967], ["Si", 0.8333, 0.6667, 0.1967], ["Si", 0.8333, 0.1667, 0.1967], ["C", 0.1667, 0.6667, 0.2091], ["C", 0.3333, 0.0, 0.2091], ["C", 0.1667, 0.1667, 0.2091], ["C", 0.3333, 0.5, 0.2091], ["C", 0.5, 0.8333, 0.2091], ["C", 0.5, 0.3333, 0.2091], ["C", 0.6667, 0.6667, 0.2091], ["C", 0.8333, 0.0, 0.2091], ["C", 0.6667, 0.1667, 0.2091], ["C", 0.8333, 0.5, 0.2091], ["C", 0.0, 0.8333, 0.2091], ["C", 0.0, 0.3333, 0.2091], ["H", 0.1667, 0.6667, 0.23], ["H", 0.3333, 0.0, 0.23], ["H", 0.1667, 0.1667, 0.23], ["H", 0.3333, 0.5, 0.23], ["H", 0.5, 0.8333, 0.23], ["H", 0.5, 0.3333, 0.23], ["H", 0.6667, 0.6667, 0.23], ["H", 0.8333, 0.0, 0.23], ["H", 0.6667, 0.1667, 0.23], ["H", 0.8333, 0.5, 0.23], ["H", 0.0, 0.8333, 0.23], ["H", 0.0, 0.3333, 0.23], ["Hf", 0.1334, 0.2063, 0.7473], ["Ca", 0.1499, 0.6384, 0.9376], ["Ca", 0.8348, 0.9905, 0.9404], ["O", 0.6443, 0.6433, 0.6266], ["Ca", 0.3501, 0.0383, 0.9456], ["O", 0.0972, 0.0085, 0.7366], ["Hf", 0.5543, 0.4648, 0.6528], ["Ca", 0.6577, 0.3844, 0.7088], ["O", 0.6579, 0.8381, 0.5676], ["O", 0.0037, 0.0037, 0.568], ["O", 0.5181, 0.7462, 0.7381], ["O", 0.8317, 0.1542, 0.5682], ["Ca", 0.8728, 0.1076, 0.6463], ["O", 0.3148, 0.6431, 0.968], ["Ca", 0.1869, 0.4024, 0.8813], ["O", 0.7394, 0.5551, 0.6741], ["O", 0.1155, 0.7135, 0.7454], ["Ca", 0.13, 0.7044, 0.8246], ["Ca", 0.4767, 0.3024, 0.7597], ["O", 0.9796, 0.4781, 0.5691], ["O", 0.0198, 0.0224, 0.8542], ["O", 0.0062, 0.9988, 0.9671], ["Ca", 0.5404, 0.6148, 0.8256], ["Ca", 0.2652, 0.451, 0.7924], ["O", 0.5014, 0.4688, 0.7897], ["O", 0.9455, 0.6536, 0.8489], ["Ca", 0.4454, 0.3346, 0.875], ["Ca", 0.9984, 0.4802, 0.7583], ["O", 0.6623, 0.3164, 0.5676], ["O", 0.1888, 0.4381, 0.7453], ["O", 0.0085, 0.6909, 0.6298], ["Ca", 0.8382, 0.3484, 0.943], ["Ca", 0.2165, 0.1429, 0.6504], ["O", 0.5013, 0.9893, 0.9664], ["O", 0.1124, 0.8814, 0.8065], ["O", 0.7681, 0.9195, 0.6745], ["Ca", 0.2278, 0.8074, 0.6536], ["Hf", 0.149, 0.0379, 0.887], ["O", 0.6991, 0.7416, 0.8565], ["O", 0.3039, 0.6466, 0.6286], ["O", 0.0073, 0.3583, 0.6273], ["Ca", 0.0032, 0.8203, 0.94], ["O", 0.3118, 0.1131, 0.8604], ["O", 0.1804, 0.212, 0.7851], ["O", 0.4559, 0.9264, 0.6775], ["O", 0.0919, 0.2546, 0.6724], ["O", 0.3086, 0.0122, 0.6307], ["Ca", 0.675, 0.5204, 0.9428], ["Ca", 0.1965, 0.0981, 0.8226], ["O", 0.991, 0.0121, 0.6243], ["Ca", 0.9593, 0.0007, 0.7011], ["O", 0.5951, 0.5068, 0.9019], ["Ca", 0.0313, 0.6761, 0.7051], ["Ca", 0.4969, 0.8018, 0.9438], ["Ca", 0.798, 0.2882, 0.5965], ["O", 0.5116, 0.5056, 0.5669], ["O", 0.0099, 0.4906, 0.9686], ["Ca", 0.8936, 0.4862, 0.6496], ["Ca", 0.8943, 0.8035, 0.8276], ["O", 0.3246, 0.1983, 0.9675], ["Ca", 0.1311, 0.6456, 0.5956], ["Ca", 0.6662, 0.4901, 0.5923], ["O", 0.6634, 0.3356, 0.9669], ["Ca", 0.5418, 0.7871, 0.6549], ["O", 0.4615, 0.6894, 0.7912], ["Ca", 0.8859, 0.7891, 0.6517], ["Ca", 0.8372, 0.6404, 0.8853], ["O", 0.3334, 0.1623, 0.5683], ["Ca", 0.5262, 0.1246, 0.6464], ["Ca", 0.408, 0.5159, 0.7153], ["O", 0.6002, 0.5192, 0.7386], ["O", 0.1771, 0.8303, 0.5683], ["Ca", 0.0227, 0.8377, 0.7665], ["O", 0.6748, 0.8338, 0.9682], ["O", 0.3711, 0.4789, 0.8555], ["O", 0.188, 0.3584, 0.5675], ["O", 0.4261, 0.5467, 0.6714], ["O", 0.834, 0.6732, 0.5683], ["O", 0.9467, 0.1596, 0.7294], ["Ca", 0.0268, 0.3599, 0.7051], ["O", 0.2311, 0.24, 0.902], ["O", 0.2075, 0.9297, 0.9115], ["Ca", 0.3186, 0.7196, 0.7618], ["O", 0.494, 0.5055, 0.9676], ["O", 0.943, 0.921, 0.9059], ["O", 0.8451, 0.1715, 0.9664], ["O", 0.3196, 0.2793, 0.7282], ["O", 0.8385, 0.6752, 0.9689], ["Ca", 0.5191, 0.6589, 0.8892], ["Ca", 0.3687, 0.5237, 0.5942], ["O", 0.9131, 0.5682, 0.9213], ["O", 0.3426, 0.6881, 0.569], ["Hf", 0.5991, 0.657, 0.7666], ["O", 0.6624, 0.3695, 0.6302], ["O", 0.8844, 0.4454, 0.7181], ["O", 0.525, 0.1506, 0.7298], ["O", 0.6653, 0.0498, 0.622], ["O", 0.7871, 0.7584, 0.7846], ["O", 0.1148, 0.5513, 0.6753], ["Hf", 0.2042, 0.4549, 0.6501], ["Ca", 0.1844, 0.9954, 0.5945], ["O", 0.3127, 0.3664, 0.63], ["Ca", 0.0343, 0.1964, 0.5927], ["Ca", 0.5313, 0.9217, 0.5869], ["Ca", 0.303, 0.384, 0.9418], ["O", 0.1351, 0.5606, 0.7943], ["O", 0.0915, 0.8985, 0.6816], ["Ca", 0.3168, 0.0814, 0.708], ["Ca", 0.5872, 0.9741, 0.7134], ["Ca", 0.806, 0.9507, 0.8762], ["O", 0.1766, 0.8305, 0.9669], ["Ca", 0.8206, 0.8363, 0.5933], ["O", 0.4573, 0.2706, 0.6737], ["O", 0.2895, 0.5538, 0.9135], ["O", 0.6436, 0.8822, 0.9091]]}, "structure_after_r2scan": {"lattice_angstrom": [[9.228, 5.328, 0.0], [-9.228, 5.328, 0.0], [0.0, 0.0, 51.192]], "sites_fractional": [["Si", 0.9957, 0.4954, 0.5367], ["Si", 0.1661, 0.8308, 0.5363], ["Si", 0.0027, 0.0012, 0.5362], ["Si", 0.1683, 0.3364, 0.5358], ["Si", 0.3311, 0.6677, 0.5369], ["Si", 0.3361, 0.1715, 0.5367], ["Si", 0.5007, 0.5014, 0.5355], ["Si", 0.6687, 0.8326, 0.5354], ["Si", 0.4987, 0.002, 0.5266], ["Si", 0.6645, 0.3331, 0.5356], ["Si", 0.833, 0.6656, 0.5366], ["Si", 0.8342, 0.1624, 0.5365], ["C", 0.1646, 0.6642, 0.524], ["C", 0.3309, 0.0004, 0.5229], ["C", 0.168, 0.1684, 0.5236], ["C", 0.3345, 0.5038, 0.5235], ["C", 0.4997, 0.8335, 0.5234], ["C", 0.5004, 0.3344, 0.523], ["C", 0.6676, 0.6674, 0.5231], ["C", 0.8345, 0.9988, 0.5233], ["C", 0.6689, 0.1674, 0.5231], ["C", 0.8323, 0.4991, 0.5235], ["C", 0.0009, 0.8332, 0.524], ["C", 0.998, 0.331, 0.5236], ["Si", 0.1653, 0.665, 0.4868], ["Si", 0.3317, 0.0001, 0.4855], ["Si", 0.167, 0.1674, 0.4868], ["Si", 0.333, 0.5005, 0.4867], ["Si", 0.4997, 0.8322, 0.4854], ["Si", 0.4999, 0.3341, 0.4865], ["Si", 0.6676, 0.6668, 0.4865], ["Si", 0.8346, 1.0, 0.4865], ["Si", 0.6682, 0.1678, 0.4854], ["Si", 0.8331, 0.5004, 0.4867], ["Si", 0.9997, 0.8327, 0.4869], ["Si", 0.9997, 0.3326, 0.4868], ["C", 0.1667, 0.5, 0.4739], ["C", 0.3333, 0.8333, 0.4739], ["C", 0.1667, 1.0, 0.4739], ["C", 0.3333, 0.3333, 0.4739], ["C", 0.5, 0.6667, 0.4739], ["C", 0.5, 0.1667, 0.4739], ["C", 0.6667, 0.5, 0.4739], ["C", 0.8333, 0.8333, 0.4739], ["C", 0.6667, 1.0, 0.4739], ["C", 0.8333, 0.3333, 0.4739], ["C", 0.0, 0.6667, 0.4739], ["C", 0.0, 0.1667, 0.4739], ["Si", 0.1667, 0.5, 0.437], ["Si", 0.3333, 0.8333, 0.437], ["Si", 0.1667, 1.0, 0.437], ["Si", 0.3333, 0.3333, 0.437], ["Si", 0.5, 0.6667, 0.437], ["Si", 0.5, 0.1667, 0.437], ["Si", 0.6667, 0.5, 0.437], ["Si", 0.8333, 0.8333, 0.437], ["Si", 0.6667, 1.0, 0.437], ["Si", 0.8333, 0.3333, 0.437], ["Si", 0.0, 0.6667, 0.437], ["Si", 0.0, 0.1667, 0.437], ["C", 0.1667, 0.6667, 0.4246], ["C", 0.3333, 0.0, 0.4246], ["C", 0.1667, 0.1667, 0.4246], ["C", 0.3333, 0.5, 0.4246], ["C", 0.5, 0.8333, 0.4246], ["C", 0.5, 0.3333, 0.4246], ["C", 0.6667, 0.6667, 0.4246], ["C", 0.8333, 0.0, 0.4246], ["C", 0.6667, 0.1667, 0.4246], ["C", 0.8333, 0.5, 0.4246], ["C", 0.0, 0.8333, 0.4246], ["C", 0.0, 0.3333, 0.4246], ["Si", 0.1667, 0.6667, 0.3878], ["Si", 0.3333, 0.0, 0.3878], ["Si", 0.1667, 0.1667, 0.3878], ["Si", 0.3333, 0.5, 0.3878], ["Si", 0.5, 0.8333, 0.3878], ["Si", 0.5, 0.3333, 0.3878], ["Si", 0.6667, 0.6667, 0.3878], ["Si", 0.8333, 0.0, 0.3878], ["Si", 0.6667, 0.1667, 0.3878], ["Si", 0.8333, 0.5, 0.3878], ["Si", 0.0, 0.8333, 0.3878], ["Si", 0.0, 0.3333, 0.3878], ["C", 1.0, 0.5, 0.3756], ["C", 0.1667, 0.8333, 0.3756], ["C", 0.0, 0.0, 0.3756], ["C", 0.1667, 0.3333, 0.3756], ["C", 0.3333, 0.6667, 0.3756], ["C", 0.3333, 0.1667, 0.3756], ["C", 0.5, 0.5, 0.3756], ["C", 0.6667, 0.8333, 0.3756], ["C", 0.5, 1.0, 0.3756], ["C", 0.6667, 0.3333, 0.3756], ["C", 0.8333, 0.6667, 0.3756], ["C", 0.8333, 0.1667, 0.3756], ["Si", 1.0, 0.5, 0.3386], ["Si", 0.1667, 0.8333, 0.3386], ["Si", 0.0, 0.0, 0.3386], ["Si", 0.1667, 0.3333, 0.3386], ["Si", 0.3333, 0.6667, 0.3386], ["Si", 0.3333, 0.1667, 0.3386], ["Si", 0.5, 0.5, 0.3386], ["Si", 0.6667, 0.8333, 0.3386], ["Si", 0.5, 1.0, 0.3386], ["Si", 0.6667, 0.3333, 0.3386], ["Si", 0.8333, 0.6667, 0.3386], ["Si", 0.8333, 0.1667, 0.3386], ["C", 0.1667, 0.6667, 0.3263], ["C", 0.3333, 0.0, 0.3263], ["C", 0.1667, 0.1667, 0.3263], ["C", 0.3333, 0.5, 0.3263], ["C", 0.5, 0.8333, 0.3263], ["C", 0.5, 0.3333, 0.3263], ["C", 0.6667, 0.6667, 0.3263], ["C", 0.8333, 0.0, 0.3263], ["C", 0.6667, 0.1667, 0.3263], ["C", 0.8333, 0.5, 0.3263], ["C", 0.0, 0.8333, 0.3263], ["C", 0.0, 0.3333, 0.3263], ["H", 0.1667, 0.6667, 0.3054], ["H", 0.3333, 0.0, 0.3054], ["H", 0.1667, 0.1667, 0.3054], ["H", 0.3333, 0.5, 0.3054], ["H", 0.5, 0.8333, 0.3054], ["H", 0.5, 0.3333, 0.3054], ["H", 0.6667, 0.6667, 0.3054], ["H", 0.8333, 0.0, 0.3054], ["H", 0.6667, 0.1667, 0.3054], ["H", 0.8333, 0.5, 0.3054], ["H", 0.0, 0.8333, 0.3054], ["H", 0.0, 0.3333, 0.3054], ["Si", 0.0005, 0.5003, 0.0001], ["Si", 0.1682, 0.8331, 0.9989], ["Si", 0.9981, 0.9968, 0.9987], ["Si", 0.1639, 0.3315, 0.0083], ["Si", 0.3275, 0.6617, 0.9995], ["Si", 0.3333, 0.1764, 0.9989], ["Si", 0.5025, 0.5019, 0.9996], ["Si", 0.6672, 0.8309, 0.9996], ["Si", 0.5012, 0.9983, 0.9982], ["Si", 0.6646, 0.3321, 0.999], ["Si", 0.8347, 0.6674, 0.9998], ["Si", 0.8334, 0.1634, 0.9984], ["C", 0.166, 0.6668, 0.0123], ["C", 0.3347, 0.0045, 0.0103], ["C", 0.1635, 0.1641, 0.0126], ["C", 0.3333, 0.4987, 0.0126], ["C", 0.4976, 0.83, 0.0113], ["C", 0.5007, 0.3353, 0.0121], ["C", 0.6671, 0.6662, 0.0124], ["C", 0.8335, 0.9991, 0.0117], ["C", 0.6674, 0.1655, 0.011], ["C", 0.8327, 0.4984, 0.0119], ["C", 0.0024, 0.8338, 0.0119], ["C", 0.997, 0.3315, 0.0126], ["Si", 0.1664, 0.6676, 0.049], ["Si", 0.3341, 0.0012, 0.0481], ["Si", 0.1659, 0.165, 0.05], ["Si", 0.3343, 0.5005, 0.05], ["Si", 0.4994, 0.8331, 0.0485], ["Si", 0.5009, 0.3337, 0.0489], ["Si", 0.667, 0.6664, 0.049], ["Si", 0.8328, 0.9993, 0.0486], ["Si", 0.6664, 0.1658, 0.0483], ["Si", 0.833, 0.5, 0.0487], ["Si", 0.0001, 0.8332, 0.0487], ["Si", 0.9983, 0.3326, 0.05], ["C", 0.1667, 0.5, 0.0614], ["C", 0.3333, 0.8333, 0.0614], ["C", 0.1667, 1.0, 0.0614], ["C", 0.3333, 0.3333, 0.0614], ["C", 0.5, 0.6667, 0.0614], ["C", 0.5, 0.1667, 0.0614], ["C", 0.6667, 0.5, 0.0614], ["C", 0.8333, 0.8333, 0.0614], ["C", 0.6667, 1.0, 0.0614], ["C", 0.8333, 0.3333, 0.0614], ["C", 0.0, 0.6667, 0.0614], ["C", 0.0, 0.1667, 0.0614], ["Si", 0.1667, 0.5, 0.0984], ["Si", 0.3333, 0.8333, 0.0984], ["Si", 0.1667, 1.0, 0.0984], ["Si", 0.3333, 0.3333, 0.0984], ["Si", 0.5, 0.6667, 0.0984], ["Si", 0.5, 0.1667, 0.0984], ["Si", 0.6667, 0.5, 0.0984], ["Si", 0.8333, 0.8333, 0.0984], ["Si", 0.6667, 1.0, 0.0984], ["Si", 0.8333, 0.3333, 0.0984], ["Si", 0.0, 0.6667, 0.0984], ["Si", 0.0, 0.1667, 0.0984], ["C", 0.1667, 0.6667, 0.1107], ["C", 0.3333, 0.0, 0.1107], ["C", 0.1667, 0.1667, 0.1107], ["C", 0.3333, 0.5, 0.1107], ["C", 0.5, 0.8333, 0.1107], ["C", 0.5, 0.3333, 0.1107], ["C", 0.6667, 0.6667, 0.1107], ["C", 0.8333, 0.0, 0.1107], ["C", 0.6667, 0.1667, 0.1107], ["C", 0.8333, 0.5, 0.1107], ["C", 0.0, 0.8333, 0.1107], ["C", 0.0, 0.3333, 0.1107], ["Si", 0.1667, 0.6667, 0.1476], ["Si", 0.3333, 0.0, 0.1476], ["Si", 0.1667, 0.1667, 0.1476], ["Si", 0.3333, 0.5, 0.1476], ["Si", 0.5, 0.8333, 0.1476], ["Si", 0.5, 0.3333, 0.1476], ["Si", 0.6667, 0.6667, 0.1476], ["Si", 0.8333, 0.0, 0.1476], ["Si", 0.6667, 0.1667, 0.1476], ["Si", 0.8333, 0.5, 0.1476], ["Si", 0.0, 0.8333, 0.1476], ["Si", 0.0, 0.3333, 0.1476], ["C", 1.0, 0.5, 0.1597], ["C", 0.1667, 0.8333, 0.1597], ["C", 0.0, 0.0, 0.1597], ["C", 0.1667, 0.3333, 0.1597], ["C", 0.3333, 0.6667, 0.1597], ["C", 0.3333, 0.1667, 0.1597], ["C", 0.5, 0.5, 0.1597], ["C", 0.6667, 0.8333, 0.1597], ["C", 0.5, 1.0, 0.1597], ["C", 0.6667, 0.3333, 0.1597], ["C", 0.8333, 0.6667, 0.1597], ["C", 0.8333, 0.1667, 0.1597], ["Si", 1.0, 0.5, 0.1967], ["Si", 0.1667, 0.8333, 0.1967], ["Si", 0.0, 0.0, 0.1967], ["Si", 0.1667, 0.3333, 0.1967], ["Si", 0.3333, 0.6667, 0.1967], ["Si", 0.3333, 0.1667, 0.1967], ["Si", 0.5, 0.5, 0.1967], ["Si", 0.6667, 0.8333, 0.1967], ["Si", 0.5, 1.0, 0.1967], ["Si", 0.6667, 0.3333, 0.1967], ["Si", 0.8333, 0.6667, 0.1967], ["Si", 0.8333, 0.1667, 0.1967], ["C", 0.1667, 0.6667, 0.2091], ["C", 0.3333, 0.0, 0.2091], ["C", 0.1667, 0.1667, 0.2091], ["C", 0.3333, 0.5, 0.2091], ["C", 0.5, 0.8333, 0.2091], ["C", 0.5, 0.3333, 0.2091], ["C", 0.6667, 0.6667, 0.2091], ["C", 0.8333, 0.0, 0.2091], ["C", 0.6667, 0.1667, 0.2091], ["C", 0.8333, 0.5, 0.2091], ["C", 0.0, 0.8333, 0.2091], ["C", 0.0, 0.3333, 0.2091], ["H", 0.1667, 0.6667, 0.23], ["H", 0.3333, 0.0, 0.23], ["H", 0.1667, 0.1667, 0.23], ["H", 0.3333, 0.5, 0.23], ["H", 0.5, 0.8333, 0.23], ["H", 0.5, 0.3333, 0.23], ["H", 0.6667, 0.6667, 0.23], ["H", 0.8333, 0.0, 0.23], ["H", 0.6667, 0.1667, 0.23], ["H", 0.8333, 0.5, 0.23], ["H", 0.0, 0.8333, 0.23], ["H", 0.0, 0.3333, 0.23], ["Hf", 0.11, 0.1832, 0.7482], ["Ca", 0.1455, 0.6375, 0.9389], ["Ca", 0.8305, 0.9886, 0.9413], ["O", 0.6363, 0.6248, 0.6286], ["Ca", 0.3489, 0.0418, 0.9463], ["O", 0.0764, 0.9863, 0.7372], ["Hf", 0.5605, 0.4489, 0.6547], ["Ca", 0.6355, 0.3538, 0.7116], ["O", 0.659, 0.8353, 0.567], ["O", 0.0026, 0.0026, 0.5683], ["O", 0.4949, 0.7133, 0.7365], ["O", 0.8232, 0.1511, 0.5686], ["Ca", 0.8464, 0.0811, 0.6468], ["O", 0.3121, 0.6359, 0.9681], ["Ca", 0.1734, 0.4128, 0.8832], ["O", 0.7374, 0.5383, 0.6763], ["O", 0.087, 0.6856, 0.7454], ["Ca", 0.1074, 0.6798, 0.8247], ["Ca", 0.4442, 0.2781, 0.7616], ["O", 0.9872, 0.4858, 0.5685], ["O", 0.0058, 0.0038, 0.854], ["O", 0.0049, 0.9991, 0.9671], ["Ca", 0.5192, 0.6111, 0.8259], ["Ca", 0.2419, 0.4305, 0.7934], ["O", 0.4808, 0.454, 0.7912], ["O", 0.9213, 0.6305, 0.8482], ["Ca", 0.4269, 0.3361, 0.8757], ["Ca", 0.9694, 0.4535, 0.7594], ["O", 0.663, 0.3199, 0.5671], ["O", 0.1652, 0.416, 0.7464], ["O", 0.9932, 0.6661, 0.63], ["Ca", 0.8326, 0.3425, 0.9439], ["Ca", 0.1933, 0.1188, 0.6509], ["O", 0.5003, 0.9904, 0.9662], ["O", 0.0943, 0.8602, 0.8068], ["O", 0.736, 0.9045, 0.6783], ["Ca", 0.2101, 0.7844, 0.6547], ["Hf", 0.1374, 0.0372, 0.8875], ["O", 0.6847, 0.7356, 0.8562], ["O", 0.2791, 0.618, 0.6288], ["O", 0.9719, 0.3269, 0.6289], ["Ca", 0.0025, 0.8244, 0.9409], ["O", 0.3012, 0.1151, 0.861], ["O", 0.1676, 0.1934, 0.7856], ["O", 0.4356, 0.8997, 0.6771], ["O", 0.0687, 0.226, 0.6735], ["O", 0.2892, 0.9911, 0.631], ["Ca", 0.6692, 0.5162, 0.9434], ["Ca", 0.1819, 0.078, 0.823], ["O", 0.9686, 0.9873, 0.6258], ["Ca", 0.9449, 0.9854, 0.7008], ["O", 0.5878, 0.5032, 0.9022], ["Ca", 0.9975, 0.6458, 0.7052], ["Ca", 0.4925, 0.8026, 0.9445], ["Ca", 0.8162, 0.3112, 0.5937], ["O", 0.5034, 0.5044, 0.567], ["O", 0.0055, 0.4869, 0.9687], ["Ca", 0.8826, 0.4617, 0.6503], ["Ca", 0.8751, 0.785, 0.8275], ["O", 0.3214, 0.2006, 0.9676], ["Ca", 0.1333, 0.6559, 0.5951], ["Ca", 0.6503, 0.4809, 0.5924], ["O", 0.659, 0.3327, 0.967], ["Ca", 0.5219, 0.7658, 0.6514], ["O", 0.4372, 0.6717, 0.79], ["Ca", 0.8797, 0.7692, 0.6507], ["Ca", 0.8286, 0.6305, 0.8857], ["O", 0.341, 0.1658, 0.5678], ["Ca", 0.5068, 0.0973, 0.6467], ["Ca", 0.3892, 0.4878, 0.7141], ["O", 0.576, 0.4921, 0.7394], ["O", 0.1798, 0.8364, 0.5679], ["Ca", 0.0031, 0.815, 0.7668], ["O", 0.6714, 0.8306, 0.968], ["O", 0.3548, 0.4849, 0.8569], ["O", 0.1733, 0.3481, 0.5673], ["O", 0.4001, 0.5052, 0.6687], ["O", 0.8269, 0.6633, 0.5684], ["O", 0.9249, 0.1351, 0.73], ["Ca", 0.0085, 0.3375, 0.7061], ["O", 0.2075, 0.2401, 0.9014], ["O", 0.2053, 0.9384, 0.912], ["Ca", 0.2921, 0.6881, 0.7594], ["O", 0.4946, 0.5064, 0.9679], ["O", 0.9322, 0.9114, 0.9059], ["O", 0.8471, 0.1712, 0.9665], ["O", 0.2918, 0.2562, 0.7281], ["O", 0.8376, 0.6716, 0.9684], ["Ca", 0.5125, 0.659, 0.8903], ["Ca", 0.3466, 0.5077, 0.5932], ["O", 0.9118, 0.5563, 0.9199], ["O", 0.3418, 0.6882, 0.5689], ["Hf", 0.5764, 0.6331, 0.7667], ["O", 0.6484, 0.3523, 0.6307], ["O", 0.8622, 0.4165, 0.7193], ["O", 0.4973, 0.142, 0.7334], ["O", 0.6273, 0.9879, 0.6246], ["O", 0.7666, 0.7394, 0.7841], ["O", 0.092, 0.5264, 0.6758], ["Hf", 0.1807, 0.4261, 0.6498], ["Ca", 0.1889, 0.004, 0.5933], ["O", 0.2392, 0.3169, 0.6246], ["Ca", 0.0319, 0.1908, 0.5949], ["Ca", 0.536, 0.9222, 0.5849], ["Ca", 0.2977, 0.3925, 0.9448], ["O", 0.1056, 0.5315, 0.7953], ["O", 0.0733, 0.8777, 0.6812], ["Ca", 0.2988, 0.0606, 0.7097], ["Ca", 0.5831, 0.9229, 0.7095], ["Ca", 0.7975, 0.9431, 0.8761], ["O", 0.1763, 0.8302, 0.9667], ["Ca", 0.8179, 0.83, 0.5926], ["O", 0.4502, 0.2509, 0.6744], ["O", 0.2894, 0.5608, 0.9144], ["O", 0.6388, 0.8844, 0.909]]}, "definitions": "The barrier for holes is the channel's valence edge less the insulator's, and that for electrons is the insulator's conduction edge less the channel's. By our own rule, the glass's valence edge passes over one filled level for every 20 anions, which in oxides usually puts it 0.2 to 0.7 eV under the highest, and with nitrogen can put it further. Its conduction edge passes over up to as many empty levels that are spread over fewer than ten atoms.", "run_times": ["r²SCAN and HSE06 on the channel's crystal (8 atoms): 8 s on 16 vCPUs (Intel Xeon).", "melt, quench and vibrations of the glass with PET-MAD, 6 runs (109 atoms): 2,020 to 2,781 s each on 4 vCPUs (AMD EPYC).", "r²SCAN relaxation of the glass in the DFT code, 6 runs (109 atoms): 121 to 894 s each on 16 vCPUs (AMD EPYC).", "levels of the glass in the DFT code, once with HSE06 and twice with dielectric-dependent PBE0, 6 runs (109 atoms): 330 to 530 s each on 16 vCPUs (AMD EPYC).", "melt and quench of the insulator on the channel with PET-MAD, 10 runs (283 atoms): 723 to 1,580 s each on 16 vCPUs (AMD EPYC, Intel Xeon).", "r²SCAN relaxation of the stack in the DFT code, 10 runs (379 atoms): 249 to 815 s each on 16 vCPUs (AMD EPYC, Intel Xeon)."]}